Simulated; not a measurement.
{"formula": "CaAu2GaSn", "space_group": "P4/nmm", "property": "Mössbauer parameters", "of": {"nucleus": "119Sn"}, "method": {"name": "r²SCAN", "program": "dft", "known_error": "In our tests its isomer shifts missed 27 measured ones by 0.12 mm/s on average, and its splittings were typically a quarter off, and too large for tin(II)."}, "notes": ["The parameters are for atoms at rest. Velocities are for the γ ray of 23.87 keV. The splitting has the sign of eQVzz, for the excited level's tabulated quadrupole moment Q of −132 mb (Stone, IAEA, INDC(NDS)-0833, 2021).", "The isomer shift is against CaSnO₃ or SnO₂, from the density at the nucleus by a straight line that is fitted to the measured shifts of 27 sites. How well it ranks similar crystals hasn't been tested.", "Spin–orbit coupling is left out, which can move the gradients at and beside Au and Sn. In our tests it moved some heavy elements' by next to nothing, and Bi's in Bi₂Se₃ by over half."], "values": {"sites": {"Sn": {"isomer_shift_mm_per_s": 2.18, "quadrupole_splitting_mm_per_s": 0.8, "Vzz_1e21_V_per_m2": -9.69, "asymmetry": 0, "Vzz_axis": "along c"}}}, "structure": {"origin_choice": 2, "cell": {"a": 4.503, "c": 10.949}, "sites": [["Ca", "2c", 0.25, 0.25, 0.231], ["Au", "2a", 0.75, 0.25, 0], ["Au", "2c", 0.25, 0.25, 0.658], ["Ga", "2c", 0.25, 0.25, 0.8833], ["Sn", "2b", 0.75, 0.25, 0.5]], "relaxed_in": "r²SCAN", "starting_structure": "a calculated one from the Open Quantum Materials Database"}, "ground_state": {"method": "r²SCAN", "program": "dft", "energy_above_hull_meV_per_atom": 24, "magnetic_order": "none"}, "notes_on_the_results": {"notes": ["By Löwdin's projections, Sn's valence shell holds 1.56 s and 2.86 p electrons, of which the p orbital along the axis of Vzz holds 1.12 electrons, and the two across it 0.87 each on average. These counts move charge from anions to cations, so they compare only between sites with like neighbours, and to about 0.03 electron. In our tests such counts followed large changes of a gradient, but not always those of about 10%. In a few test crystals an s electron was worth about +3.6 mm/s of shift, and a p electron −0.4."]}, "run_times": {"this_property": ["r²SCAN single point with electric field gradients (10 atoms, 1,690 k-points): 16 s on 16 vCPUs (AMD EPYC).", "r²SCAN single point with electric field gradients (10 atoms, 784 k-points): 35 s on 4 vCPUs (AMD EPYC).", "r²SCAN single point (10 atoms, 384 k-points): 30 s on 4 vCPUs (AMD EPYC).", "Together these used 8.6 vCPU-minutes."]}}